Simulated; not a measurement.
{"formula": "Sc2PdAl", "space_group": "Fm-3m", "property": "optical response and colour of a metal", "method": {"name": "r²SCAN", "program": "dft", "known_error": "In our tests on 21 metals, its reflectance near 633 nm missed the measured one by 4 percentage points in the median, but by 19 to 28 in copper, TiN and AuAl₂, and in an earlier test by 38 in VN."}, "notes": ["The spectrum is that of independent particles, without local fields or spin–orbit coupling. The free electrons' damping isn't calculated, but taken as 0.1 eV. The transitions between bands are smeared by 0.1 eV, and their lifetimes, which would smooth peaks and dips, are left out.", "A reflectance is a flat surface's at normal incidence, and the colour is that of its mirror reflection in daylight. They and ε are means over polarisations. The film is free-standing and has that mean ε, and the sunlight is AM1.5G. The sphere is far smaller than the wavelength, and a value for a range is a mean over photon energy.", "The lowest plasmon is taken as the first energy at which ε₁ rises through zero with an ε₂ under 2, or under 5 if that zero is sharp. The strongest peak of energy loss can lie far higher. Over 8 eV ε₁ often grazes zero, so the plasmon can be many eV wide, and another zero could have counted. Its energy hasn't been tested against measurement."], "caution": "The crystal's structure or ground state is in some doubt; see the notes after the results.", "values": {"unscreened_plasma_energy_of_free_electrons_eV": 4.99, "lowest_plasmon_eV": 12.87, "interband_onset_eV": null, "reflectance_percent": {"450 nm": 38, "550 nm": 36, "633 nm": 35, "650 nm": 35}, "permittivity_at_633_nm": {"ε1": 2.7, "ε2": 8.7}, "interband_ε2": {"0.5 eV": 20, "0.75 eV": 7.9, "1 eV": 7.7, "1.25 eV": 9.1, "1.5 eV": 9.0, "2 eV": 8.8, "3 eV": 9.3, "5 eV": 12}, "colour_CIELAB": {"L*": 67, "a*": 1, "b*": -3, "C*": 3}, "sunlight_absorbed_by_an_opaque_piece_percent": 48, "daylight_through_a_10_nm_film_percent": 43, "absorption_of_a_small_sphere_in_water_um2_per_um3": {"400 to 700 nm": 19, "700 to 1350 nm": 12}, "mean_interband_ε2_from_800_to_2500_nm": 9.4}, "structure": {"cell": {"a": 6.705}, "sites": [["Sc", "8c", 0.25, 0.25, 0.25], ["Pd", "4a", 0, 0, 0], ["Al", "4b", 0.5, 0.5, 0.5]], "relaxed_in": "r²SCAN", "starting_structure": "a calculated one from the Alexandria database"}, "ground_state": {"method": "r²SCAN", "program": "dft", "energy_above_hull_meV_per_atom": 69, "magnetic_order": "none"}, "notes_on_the_results": {"notes": ["The mean ε₁ first rises through zero at 1.77 eV, but with an ε₂ of 8.2 that is too damped to count as a plasmon. The lowest zero that is sharp, or has little loss, is the plasmon at 12.87 eV.", "Up to 8 eV, the mean ε₂ of the transitions between bands has local peaks of 10 at 2.7 eV and 13 at 3.9 eV. It is already over 1 at 0.3 eV, the lowest energy that is looked at, so no onset is given. A clear window, in which it stays under 1 just above the plasmon, is looked for only where the plasmon lies under 5 eV.", "Between 0.5 and 5 eV, a small sphere of it in water absorbs with its most prominent peak at 1.72 eV, where its cross-section for each volume is 20 μm² per μm³ and ε is −0.64 + 8.5i. By 5 eV that cross-section has risen further, to 43. The sphere's plasmon needs ε₁ near −3.5 and a small ε₂.", "The remaining notes are on the crystal's structure and ground state.", "Another structure of this formula, one from Alexandria in space group P4/mmm, lies 49 meV per atom below the crystal."]}, "run_times": {"this_property": ["r²SCAN single point with independent-particle optics (4 atoms, 9×9×9 k-mesh, 60 bands, k·p interpolation between the k-points): 26 s on 4 vCPUs (Intel Xeon)."]}}